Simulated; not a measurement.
{"formula": "CsYZnSe3", "space_group": "Cmcm", "property": "lattice thermal conductivity", "of": {"temperature_K": 300}, "method": {"name": "the phonons' Boltzmann equation with three-phonon, four-phonon and isotope scattering, and wave-like tunnelling between branches, on forces from r²SCAN+rVV10", "program": "The DFT code, phono3py 4.13 and FourPhonon 1.3, with our own scripts for the force constants", "known_error": "In our test of r²SCAN near 300 K on 44 crystals that are bonded in three dimensions, it lay typically 13% above single crystals' measured values and 50% above polycrystals', and one in ten was off by a factor of 2."}, "notes": ["The conductivity is a mean over directions, for the perfect lattice as it is at 0 K, whether or not that survives to this temperature.", "The force constants were fitted to the forces in 118 randomly displaced supercells, with Born charges found by perturbation theory with r²SCAN.", "The strongest bonds set the cubic forces' share, which says little of a loosely held atom.", "The carriers' medians are weighted by the heat that each mode carries, and that of the free path needn't be the product of the other two. These medians follow whichever modes still carry the heat, so more scattering can raise them.", "The carriers' speed along a direction is only its part that way, and the figures that name no direction are of the mean.", "Branches are counted from the lowest at each wavevector.", "The phonons' mesh has 750 wavevectors, and a listed mode's share of the heat is that of all its equivalent wavevectors together. The modes nearest Γ also stand for the longer waves that the mesh misses, so their shares, and those of the lowest frequencies, depend on the mesh.", "Tunnelling between branches is in the conductivity, and is left out of the shares of the heat and of the medians.", "An element's sites are numbered in the order in which the structure lists them.", "Wavevectors q are in the reciprocal axes of the conventional cell. After ≡ comes the shortest equivalent one.", "The remaining notes are on the crystal's structure and ground state.", "The gap in r²SCAN+rVV10 is typically 20 to 30% too narrow, by our tests."], "structure": {"cell": {"a": 4.129, "b": 15.784, "c": 10.908}, "sites": [["Cs", "4c", 0, 0.2589, 0.25], ["Y", "4a", 0, 0, 0], ["Zn", "4c", 0, 0.5409, 0.25], ["Se", "4c", 0, 0.946, 0.25], ["Se", "8f", 0, 0.3807, 0.5587]], "relaxed_in": "r²SCAN+rVV10", "starting_structure": "a measured one from the Crystallography Open Database"}, "values": {"conductivity_W_per_m_K": 1.7, "conductivity_by_axis_W_per_m_K": {"a": 2.7, "b": 0.82, "c": 1.5}, "isotopically_pure_conductivity_W_per_m_K": 1.7, "conductivity_in_100_nm_grains_W_per_m_K": 1.3, "conductivity_by_axis_within_one_100_nm_grain_W_per_m_K": {"a": 2.1, "b": 0.59, "c": 1.3}, "frequency_below_which_heat_is_carried_in_100_nm_grains_cm-1": {"50%": 54, "90%": 155}, "percent_of_heat_by_the_lowest_three_branches_in_100_nm_grains": 40, "lattice_thermal_diffusivity_mm2_per_s": 1.2, "isochoric_heat_capacity_MJ_per_m3_K": 1.35, "heat_carriers": {"median_free_path_nm": 13, "median_speed_km_per_s": 1.5, "median_lifetime_ps": 8.8, "percent_of_heat_capacity_that_carries_half_the_heat": 2.9}, "heat_carriers_along_the_best_direction": {"median_speed_km_per_s": 1.4, "median_lifetime_ps": 8.5, "percent_of_heat_capacity_that_carries_half_the_heat": 2.1}, "heat_carriers_along_the_worst_direction": {"median_speed_km_per_s": 1.1, "median_lifetime_ps": 14, "percent_of_heat_capacity_that_carries_half_the_heat": 0.38}, "frequency_below_which_heat_is_carried_cm-1": {"50%": 46, "90%": 133}, "percent_of_heat_by_frequency_cm-1": {"0 to 20": 13, "20 to 40": 30, "40 to 60": 21, "60 to 80": 14, "80 to 100": 6, "100 to 120": 4, "120 to 140": 2, "140 to 160": 2, "160 to 180": 2, "180 to 200": 3, "over 200": 3}, "percent_of_heat_by_branch": {"1": 12, "2": 16, "3": 23, "4": 7, "5": 5, "6": 3, "7 to 36": 34}, "modes_that_carry_the_most_heat": [{"branch": 3, "at": "q = (1/15, 0, 0)", "equivalent_wavevectors": 2, "frequency_cm-1": 20, "speed_km_per_s": 3.6, "lifetime_ps": 78, "percent_of_heat": 3.9}, {"branch": 3, "at": "q = (0, 1/5, 0)", "equivalent_wavevectors": 2, "frequency_cm-1": 12, "speed_km_per_s": 2.7, "lifetime_ps": 97, "percent_of_heat": 1.9}, {"branch": 3, "at": "q = (1/15, 1/5, 0)", "equivalent_wavevectors": 4, "frequency_cm-1": 23, "speed_km_per_s": 3.5, "lifetime_ps": 22, "percent_of_heat": 1.6}, {"branch": 2, "at": "q = (0, 0, 1/5)", "equivalent_wavevectors": 2, "frequency_cm-1": 13, "speed_km_per_s": 2.1, "lifetime_ps": 76, "percent_of_heat": 1.6}, {"branch": 2, "at": "q = (1/15, 0, 0)", "equivalent_wavevectors": 2, "frequency_cm-1": 12, "speed_km_per_s": 2.2, "lifetime_ps": 86, "percent_of_heat": 1.5}, {"branch": 2, "at": "q = (1/15, 0, 1/5)", "equivalent_wavevectors": 4, "frequency_cm-1": 20, "speed_km_per_s": 2.2, "lifetime_ps": 44, "percent_of_heat": 1.5}, {"branch": 2, "at": "q = (1/15, 1/5, 1/5)", "equivalent_wavevectors": 8, "frequency_cm-1": 21, "speed_km_per_s": 2.1, "lifetime_ps": 25, "percent_of_heat": 1.3}, {"branch": 1, "at": "q = (1/15, 1/5, 0)", "equivalent_wavevectors": 4, "frequency_cm-1": 12, "speed_km_per_s": 1.7, "lifetime_ps": 65, "percent_of_heat": 1.2}], "heat_capacity_weighted_anharmonic_linewidth_percent_of_frequency": 2.0, "cubic_forces_at_classical_thermal_displacements_percent_of_harmonic": 20, "four_phonon_percent_of_heat_carrying_phonons_scattering": 12, "tunnelling_percent_of_conductivity": 6}, "ground_state": {"method": "r²SCAN+rVV10", "program": "dft", "energy_above_hull_meV_per_atom": 0, "magnetic_order": "none"}, "notes_on_the_results": {"notes": ["The conductivity would be 15% higher without four-phonon scattering, and 1% lower in the relaxation-time approximation.", "Our own correction for the longest sound waves, which phono3py's mesh samples poorly, gives 9% of the conductivity.", "The grains' walls are taken to scatter every phonon. The conductivity in grains includes 0.10 W/(m K) of tunnelling, which was calculated again with the walls' scattering added to the modes' widths. The values by axis within one grain include tunnelling.", "Tunnelling isn't calculated again for the mean values without four-phonon scattering and with one isotope of each element, but is held at 0.10 W/(m K).", "By the fitted force constants, the lowest optical mode at Γ is 39 cm⁻¹, with 46% of its kinetic energy on Cs, 31% on Se (19% on Se2 and 12% on Se1) and 19% on Y; and the lowest mode of the waves that double the cell, at the zone-boundary point q = (1, 0, 0) ≡ (0, 1, 0), is 22 cm⁻¹, moving the atoms mostly along c, with 54% of its kinetic energy on Se (33% on Se2 and 21% on Se1), 24% on Y and 15% on Zn. Under 40 cm⁻¹ the fit can be off by tens of cm⁻¹, and can hide a weak instability. A mode can be low because its atoms are heavy, so these shares needn't show which atom is held most loosely.", "A separate calculation of its harmonic spectrum, by frozen waves, found no imaginary mode at its own wavevectors."]}, "run_times": {"this_property": ["Drawing of randomly displaced supercells: 2 s on 4 vCPUs (AMD EPYC).", "r²SCAN+rVV10 single point, 122 runs: from 9 s (36 atoms, 8 k-points) to 48 s (60 atoms, 18 k-points) on 16 vCPUs (AMD EPYC), summing to 38 min.", "r²SCAN DFPT permittivity and Born charges with their ground state (12 atoms, 81 k-points, further k-points of its own for the field's response): 76 s on 16 vCPUs (Intel Xeon).", "phono3py and FourPhonon, phonon Boltzmann transport with three-phonon scattering and randomly sampled four-phonon processes, after a fit of force constants to given forces (12 atoms, 750 three-phonon q-points): 3.6 min on 16 vCPUs (AMD EPYC).", "Together these used 11 vCPU-hours."]}}